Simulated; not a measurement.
{"formula": "CrSnSeF2", "space_group": "P4/mmm", "property": "plasma frequency and Fermi velocity", "method": {"name": "r²SCAN", "program": "The DFT code and BoltzTraP2 26.3.1", "known_error": "In our tests on 28 metals, its plasma frequencies missed the measured ones by 13% in the median and were mostly too high, most of all in the magnets Fe and FeSn, at 1.7 and 2.6 times the measured."}, "notes": ["BoltzTraP2 interpolated the bands from 220 irreducible k-points. The sums over the Fermi surface are at 300 K, without spin–orbit coupling. The plasma frequency is Drude's, unscreened. All electrons are taken to have one mean free path λ, which isn't calculated. Correlations that make electrons heavier are left out.", "These are the figures of the magnetic order that is given, and can change much with that order.", "The remaining notes are on the crystal's structure and ground state.", "Without a U, r²SCAN can turn an insulating oxide or halide with moments into a metal.", "r²SCAN can give a metal moments that are too large, or that the real one lacks, and can choose the wrong order."], "caution": "The crystal's structure or ground state is in some doubt; see the notes after the results.", "values": {"plasma_frequency_eV": 1.85, "rms_fermi_velocity_1e5_m_per_s": 3.68, "resistivity_times_mean_free_path_1e-16_ohm_m2": 57.3, "lowest_plasma_frequency_eV": 1.77, "highest_plasma_frequency_eV": 1.99, "resistivity_times_mean_free_path_along_best_axis_1e-16_ohm_m2": 50.6, "resistivity_times_mean_free_path_along_worst_axis_1e-16_ohm_m2": 78.1, "spin_polarisation_of_current_percent": 99}, "structure": {"cell": {"a": 4.074, "c": 5.457}, "sites": [["Cr", "1a", 0, 0, 0], ["Sn", "1d", 0.5, 0.5, 0.5], ["Se", "1b", 0, 0, 0.5], ["F", "2f", 0, 0.5, 0]], "relaxed_in": "r²SCAN", "starting_structure": "a calculated one from the Alexandria database"}, "ground_state": {"method": "r²SCAN", "program": "dft", "energy_above_hull_meV_per_atom": 237, "magnetic_order": "ferromagnetic"}, "notes_on_the_results": {"notes": ["The plasma frequency is 1.77 eV in the ab plane and 1.99 along c, with a root mean square of 1.85.", "The resistivity times λ is 50.6 × 10⁻¹⁶ Ω m² in the ab plane and 78.1 along c, with a harmonic mean of 57.3.", "The mean plasma frequency is 1.84 eV for the majority spin and 0.14 eV for the minority spin, which add in squares. In these sums the two spins have 0.17 and 0.00 states per eV and atom. With one relaxation time, the current's spin polarisation is 99%, in favour of the majority spin.", "The remaining notes are on the crystal's structure and ground state.", "The Cr ions lie on a symmetry axis and, by a rough count from the net moment, may have their d level partly filled, and no run started from a Jahn–Teller distortion that alternates from ion to ion. So r²SCAN could have missed a gap that needs such a distortion, or an order of the orbitals or charges."]}, "run_times": {"this_property": ["r²SCAN single point with band energies (5 atoms, 1,280 k-points, bands at 90 k-points, spin-polarised): 21 s on 4 vCPUs (AMD EPYC).", "r²SCAN single point with band energies, 2 runs (5 atoms, 1,280 k-points, spin-polarised): 11 s (bands at 220 k-points) and 12 s (bands at 320 k-points) on 16 vCPUs.", "BoltzTraP2, band interpolation and Boltzmann transport, 2 runs (5 atoms, 7 bands): 8 s (90 irreducible k-points) and 9 s (220 irreducible k-points) on 4 vCPUs (AMD EPYC).", "Together these used 8.7 vCPU-minutes."]}}